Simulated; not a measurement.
{"formula": "CuZnGe2O6", "space_group": "C2/c", "property": "magnetic ground state among collinear orders", "method": {"name": "r²SCAN", "program": "dft", "known_error": "On insulators without a U in our tests, it told rightly whether a magnet has a net moment or is an antiferromagnet in 124 of 135, missed measured ordered moments by 0.4 μB on average, and gave an order to 9 of 22 that really have none. Its competing phases and elements may have used any of our builds. Put on one zero, their energies agreed within 0.13 meV per atom in nine of ten, but about one magnetic run in fifty ended in another state."}, "notes": ["The moments are spins alone, and a site's is that within a sphere whose radius is about 0.4 of its atom's shortest bond.", "A label such as O1 counts that element's sites, in the structure's order."], "caution": "Some of these results are doubtful; see the notes after them.", "values": {"magnetic_order": "antiferromagnetic", "kind_of_order_is_decided_in_this_method": true, "net_moment_μB_per_formula_unit": 0.0, "site_moments_μB": {"Cu": [0.7, -0.7], "O1": [0.03, -0.03], "O2": [0.06, -0.06]}, "list_of_orders": [{"order": "spins opposed in 1/4 of the Cu–Cu pairs at 4.95 Å and all at 5.17 Å", "energy_meV_per_magnetic_atom": -1.5}, {"order": "the ground state's order (spins opposed in all of the Cu–Cu pairs at 4.95 Å and none at 5.17 Å)", "energy_meV_per_magnetic_atom": -1.4}, {"order": "spins opposed in half of the Cu–Cu pairs at 4.95 Å and none at 5.17 Å", "energy_meV_per_magnetic_atom": -1.4}, {"order": "spins opposed in 3/4 of the Cu–Cu pairs at 4.95 Å and none at 5.17 Å", "energy_meV_per_magnetic_atom": -0.9}, {"order": "parallel spins", "energy_meV_per_magnetic_atom": 0}]}, "structure": {"cell": {"a": 9.796, "b": 9.076, "c": 5.167, "beta": 104.24}, "sites": [["Cu", "4e", 0, 0.267, 0.25], ["Zn", "4e", 0, 0.9072, 0.25], ["Ge", "8f", 0.199, 0.4073, 0.7714], ["O", "8f", 0.1173, 0.0897, 0.1347], ["O", "8f", 0.1156, 0.2543, 0.6049], ["O", "8f", 0.14, 0.434, 1.0692]], "relaxed_in": "r²SCAN", "starting_structure": "a calculated one from the Alexandria database"}, "ground_state": {"method": "r²SCAN", "program": "dft", "energy_above_hull_meV_per_atom": 54}, "notes_on_the_results": {"notes": ["By their coarse meshes of k-points, the list's energies can be several meV off.", "In a separate calculation of its elastic constants at 0 K, a strain lowered the structure's energy, so it came out mechanically unstable. These values are for it undistorted.", "Spins are opposed in all of the Cu–Cu pairs at 4.95 Å and in none at 5.17 Å. The spins form alternating (110) layers, 3.1 to 3.5 Å apart.", "This is the lowest state found from 16 collinear starts. The list's distances and energies, per Cu, are from rougher runs with fewer k-points, on the structure relaxed from parallel spins. With the full k-points, and relaxed only where that promised a gain, this state lies 1.4 meV per Cu below parallel spins. Relaxing this order promised next to no gain, so its structure is the one to which the parallel start relaxed. The list leaves out further states, from −0.8 up.", "Without a U, the gap in r²SCAN of a compound with moments on an open d shell can be several times too narrow."]}}